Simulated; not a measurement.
{"formula": "Y4Pd2Zn", "space_group": "R-3m", "property": "orbital make-up of the electronic states", "method": {"name": "r²SCAN, with Löwdin's projections of the states", "program": "our DFT code", "known_error": "In our tests on 61 crystals, our DFT code and VASP agreed within 0.05 eV on a centre and 1 point on a share nine times in ten, but another choice of orbitals often changes a share by 10 to 60% of itself, and typically moves a centre by 0.1 eV, or by 0.3 for an early metal's d and 0.7 for a metal's p."}, "notes": ["Our DFT code projects the states on free atoms' orbitals, made orthogonal by Löwdin's method, and our own script averages over energy, so counts and shares are approximate.", "A shell's centre is the mean energy of the middle 80% of its filled states, over all its element's atoms, and its marks are the means around their 10% and 90% points. Its count includes its share of the bonds, so a formally empty shell has one too.", "In our tests against measurement (in arXiv:1505.05245 and arXiv:2007.11150), r²SCAN put the d states of Zn and Cd 1.6 to 3.2 eV too high.", "Energies are from the Fermi level, and states are counted down to −12 eV, or −17 for Y 4d and Zn 3d. A shell may have gaps between its marks, so its centre is a mean and needn't be a level. Weight in a distant band can pull a mark far out, and the centre too.", "Densities of states are of both spins, and are converged to about 5%, except beside narrow peaks and in dips. Those at the Fermi level are averaged over about 0.1 eV, so beside a steep edge they take in its tail.", "The rest of the states lies in shells that aren't named, such as most elements' outer s, or in no orbital, as between the atoms. Most metals' empty p shells aren't projected on, so their neighbours' counts and shares take in part of that weight.", "The d shell of Y is wide enough to take in part of the neighbours' states, so its weight in the filled states and at the Fermi level can be too high."], "values": {"filled_shells": {"Y 4d": {"electrons_per_atom": 2.1, "centre_eV": -1.91, "lower_mark_eV": -4.1, "upper_mark_eV": -0.3}, "Pd 4d": {"electrons_per_atom": 9.2, "centre_eV": -3.58, "lower_mark_eV": -3.9, "upper_mark_eV": -3.1}, "Zn 3d": {"electrons_per_atom": 9.9, "centre_eV": -7.32, "lower_mark_eV": -7.4, "upper_mark_eV": -7.3}}, "states_at_the_fermi_level_per_eV_per_atom": 0.61, "mean_states_per_eV_per_atom_in_ranges_from_the_fermi_level": {"−1.5 to 0 eV": 0.58, "−0.3 to 0 eV": 0.54, "0 to 0.3 eV": 0.81, "0 to 1.5 eV": 0.97}, "shares_at_the_fermi_level_percent": {"Y 4d": 69, "Pd 4d": 6, "the rest": 25}, "states_at_the_fermi_level_per_eV_per_atom_of_its_element": {"Y 4d": 0.74, "Pd 4d": 0.12, "Zn 3d": 0.015}}, "structure": {"cell": {"a": 4.944, "c": 24.101}, "sites": [["Y", "6c", 0, 0, 0.1266], ["Y", "6c", 0, 0, 0.3774], ["Pd", "6c", 0, 0, 0.2503], ["Zn", "3a", 0, 0, 0]], "relaxed_in": "r²SCAN", "starting_structure": "a calculated one from the Alexandria database"}, "ground_state": {"method": "r²SCAN", "program": "our DFT code", "energy_above_hull_meV_per_atom": 73, "magnetic_order": "none"}, "notes_on_the_results": {"notes": ["Within 1.5 eV of the Fermi level the density of states, per eV and atom and averaged over about 0.1 eV, is highest (1.59) at +0.80 eV. It stays above half of that from +0.48 to +1.28 eV. Within 1.5 eV of the Fermi level it is lowest (0.20) at −1.40 eV."]}, "run_times": {"this_property": ["Our DFT code, r²SCAN single point with density of states (7 atoms, 9×9×9 k-mesh, 16×16×16 k-mesh for the density of states): 18 s on 16 vCPUs (AMD EPYC)."]}}